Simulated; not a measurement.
{"formula": "Be(NH3)2F2", "space_group": "P2_1/c", "property": "relaxed structure and formation energy", "method": {"name": "r²SCAN+rVV10", "program": "dft", "known_error": "On molecular and organic crystals with hydrogen in our tests, none with a Hubbard U, it put 14 formation energies 0.1 eV per atom below their measured enthalpies, and made volumes 5% too small, on average. Its competing phases and elements may have used any of our builds. Put on one zero, their energies agreed within 0.13 meV per atom in nine of ten, but about one magnetic run in fifty ended in another state."}, "notes": ["A learned potential took the relaxation's first steps, and DFT finished it. No distortion of lower symmetry was looked for, except any that an order of spins or orbitals brings, so the crystal may be unstable against one.", "The hull is built from a list of measured and predicted phases of these elements, in the same method. Most of those were relaxed by a learned potential and then loosely by DFT, which in a few left the potential's cell as it was.", "The formation energy leaves out zero-point energy, which matters with so much hydrogen, and in our tests those of compounds rich in N–H bonds lay 0.06 to 0.19 eV per atom below their measured enthalpies.", "The cohesive energy is relative to free atoms, and not to free molecules.", "A label such as N1 counts that element's sites, in the structure's order.", "The formation energy is relative to hcp Be, N₂ molecules, H₂ molecules and F₂ molecules.", "Our list of phases has no other structure of this formula, so none was compared.", "In a crystal of molecules, the gap in r²SCAN+rVV10 was typically 35 to 45% narrower than by G₀W₀ in our tests."], "structure": {"cell": {"a": 4.783, "b": 6.612, "c": 10.287, "beta": 91.56}, "sites": [["Be", "4e", 0.145, 0.1357, 0.1822], ["N", "4e", 0.2756, 0.148, 0.6075], ["N", "4e", 0.3008, 0.5805, 0.6214], ["H", "4e", 0.1553, 0.0296, 0.6363], ["H", "4e", 0.2417, 0.7012, 0.6757], ["H", "4e", 0.2504, 0.6128, 0.5263], ["H", "4e", 0.2574, 0.1525, 0.5081], ["H", "4e", 0.4784, 0.1132, 0.6304], ["H", "4e", 0.5134, 0.5718, 0.6304], ["F", "4e", 0.1715, 0.6335, 0.3469], ["F", "4e", 0.2006, 0.1389, 0.3296]], "relaxed_in": "r²SCAN+rVV10", "before_relaxation": {"source": "a calculated one from the Materials Project", "space_group": "P2_1/c", "cell": {"a": 5.013, "b": 7.148, "c": 10.412, "beta": 92.77}, "sites": [["Be", "4e", 0.1356, 0.1368, 0.1846], ["N", "4e", 0.2749, 0.1679, 0.6108], ["N", "4e", 0.2807, 0.5648, 0.6232], ["H", "4e", 0.1918, 0.0489, 0.6475], ["H", "4e", 0.2081, 0.6799, 0.6692], ["H", "4e", 0.2392, 0.5859, 0.5261], ["H", "4e", 0.2407, 0.1632, 0.5123], ["H", "4e", 0.4773, 0.1597, 0.6281], ["H", "4e", 0.4842, 0.5648, 0.638], ["F", "4e", 0.1694, 0.633, 0.3516], ["F", "4e", 0.1926, 0.1459, 0.3312]]}}, "values": {"formation_energy_eV_per_atom": -1.282, "energy_above_hull_meV_per_atom": 0, "cohesive_energy_eV_per_atom": 3.94, "band_gap_eV": 6.78, "gap_is_direct": true, "least_direct_gap_eV": 6.78, "density_g_per_cm3": 1.66, "volume_Å3_per_atom": 7.39, "magnetic_order": "none", "dimensions_of_bonding": 0, "is_polar": false, "nearest_neighbours_Å": {"N–H": 1.02, "Be–F": 1.53}, "neighbours": {"Be": "2 F at 1.53 and 1.54 Å (110° apart) and 2 N at 1.74 and 1.75 Å [BeF₂N₂ tetrahedron]", "N1 and N2": "3 H at 1.02 Å and 1 Be at 1.74 to 1.75 Å", "H1, H2 and H6": "1 N at 1.02 Å, facing 1 F at 2.04 to 2.11 Å (N–H···F 141 to 159°)", "H3 and H4": "1 N at 1.02 Å, facing 1 F at 1.85 to 1.88 Å (N–H···F 172 to 174°)", "H5": "1 N at 1.02 Å, facing 1 F at 2.30 Å (N–H···F 146°)", "F1 and F2": "1 Be at 1.53 to 1.54 Å"}, "shortest_distances_of_other_pairs_Å": {"Be–Be": 3.86}, "lowest_mixture_of_other_formulas": [{"formula": "NH4Be(NH3)F3·NH3", "space_group": "P2_12_12_1", "share_of_atoms": 0.773, "formation_energy_eV_per_atom": -1.167, "structure_is_from": "the Materials Project"}, {"formula": "Be(NH2)2", "space_group": "I4_1/acd", "share_of_atoms": 0.159, "formation_energy_eV_per_atom": -0.648, "structure_is_from": "the Materials Project"}, {"formula": "BeF2", "space_group": "P3_121", "share_of_atoms": 0.068, "formation_energy_eV_per_atom": -3.525, "structure_is_from": "the Materials Project"}], "energy_above_that_mixture_meV_per_atom": -37}, "notes_on_the_results": {"notes": ["The strongest bonds, judged by their lengths, form separate BeN₂H₆F₂ groups, and the shortest contact between those is H–F at 1.85 Å. Between atoms other than H it is N–F at 2.87 Å.", "The relaxed crystal is itself among the listed phases, one from the Materials Project, and the Materials Project or the COD lists a sample in its space group.", "No moments survive from a start with parallel spins.", "The band gap is direct, at Γ."]}, "run_times": {"relaxation_and_ground_state": ["The learned potential PET-MAD, first guess at the structure, which DFT may not use (44 atoms): 20 s on 4 vCPUs (AMD EPYC).", "r²SCAN+rVV10 single point (44 atoms, 30 k-points, spin-polarised): 9 s on 16 vCPUs (AMD EPYC).", "r²SCAN+rVV10 relaxation, 2 runs (44 atoms): 13 s (30 k-points, 10 steps) and 13 s (120 k-points, 2 steps) on 16 vCPUs (AMD EPYC).", "r²SCAN+rVV10 single point with band energies, 2 runs (44 atoms, 30 k-points): 6 s (bands at 5 k-points) and 7 s (bands at 71 k-points) on 16 vCPUs (AMD EPYC).", "Together these used 14 vCPU-minutes."]}}